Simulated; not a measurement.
{"formula": "BaIr2Al3", "space_group": "Cmcm", "property": "optical response and colour of a metal", "method": {"name": "r²SCAN", "program": "dft", "known_error": "In our tests on 21 metals, its reflectance near 633 nm missed the measured one by 4 percentage points in the median, but by 19 to 28 in copper, TiN and AuAl₂, and in an earlier test by 38 in VN."}, "notes": ["The spectrum is that of independent particles, without local fields or spin–orbit coupling. The free electrons' damping isn't calculated, but taken as 0.1 eV. The transitions between bands are smeared by 0.1 eV, and their lifetimes, which would smooth peaks and dips, are left out.", "A reflectance is a flat surface's at normal incidence, and the colour is that of its mirror reflection in daylight. They and ε are means over polarisations. The film is free-standing and has that mean ε, and the sunlight is AM1.5G. The sphere is far smaller than the wavelength, and a value for a range is a mean over photon energy.", "The lowest plasmon is taken as the first energy at which ε₁ rises through zero with an ε₂ under 2, or under 5 if that zero is sharp. The strongest peak of energy loss can lie far higher. Over 8 eV ε₁ often grazes zero, so the plasmon can be many eV wide, and another zero could have counted. Its energy hasn't been tested against measurement."], "values": {"unscreened_plasma_energy_of_free_electrons_eV": 3.26, "least_unscreened_plasma_energy_over_polarisations_eV": 2.87, "polarisation_of_plasmon_and_onset": "along c", "lowest_plasmon_eV": 13.47, "interband_onset_eV": null, "reflectance_percent": {"450 nm": 44, "550 nm": 44, "633 nm": 51, "650 nm": 52}, "permittivity_at_633_nm": {"ε1": -4.5, "ε2": 11}, "interband_ε2": {"0.5 eV": 51, "0.75 eV": 52, "1 eV": 34, "1.25 eV": 29, "1.5 eV": 20, "2 eV": 11, "3 eV": 8.2, "5 eV": 8.1}, "plasmonic_quality_−ε1/ε2_at_633_nm": 0.4, "colour_CIELAB": {"L*": 73, "a*": 4, "b*": 1, "C*": 4}, "sunlight_absorbed_by_an_opaque_piece_percent": 44, "daylight_through_a_10_nm_film_percent": 39, "width_of_hyperbolic_range_eV": 0.0, "absorption_of_a_small_sphere_in_water_um2_per_um3": {"400 to 700 nm": 21, "700 to 1350 nm": 7.2}, "mean_interband_ε2_from_800_to_2500_nm": 37}, "structure": {"cell": {"a": 10.842, "b": 7.743, "c": 5.636}, "sites": [["Ba", "4c", 0, 0.1421, 0.25], ["Ir", "8e", 0.3109, 0, 0], ["Al", "4c", 0, 0.5709, 0.25], ["Al", "8g", 0.2072, 0.7753, 0.25]], "relaxed_in": "r²SCAN", "starting_structure": "a calculated one from the Alexandria database"}, "ground_state": {"method": "r²SCAN", "program": "dft", "energy_above_hull_meV_per_atom": 2, "magnetic_order": "none"}, "notes_on_the_results": {"notes": ["The free electrons' plasma energy is 3.26 eV (3.3 along a, 2.9 along b and 3.6 along c). The plasmon is given for light polarised along c, where the crystal conducts best. That polarisation's ε₁ first rises through zero at 2.05 eV, but with an ε₂ of 6.3 that is too damped to count as a plasmon. The lowest zero that is sharp, or has little loss, is the plasmon at 13.47 eV.", "Up to 8 eV, the mean ε₂ of the transitions between bands has a local peak of 8.4 at 5.2 eV. For light polarised along c, the ε₂ of the transitions between bands is already over 1 at 0.3 eV, the lowest energy that is looked at, so no onset is given. A clear window, in which it stays under 1 just above the plasmon, is looked for only where the plasmon lies under 5 eV.", "At 633 nm, by axis, ε is 1.7 + 11i along a, −14 + 17i along b and −1.2 + 7.0i along c. Depending on the polarisation, it reflects 41% along a, 71% along b and 40% along c, a contrast of 30 points by the unrounded values.", "The absorption of a small sphere of it in water has no strong, clear peak between 0.5 and 5 eV, but rises to 47 μm² per μm³ by 5 eV. The sphere's plasmon needs ε₁ near −3.5 and a small ε₂.", "From 5.22 eV to 7.65 eV, ε₁ is negative for one polarisation and positive for another, and that is the widest of several such stretches. But to count as hyperbolic it has to be larger in size than ε₂ in both, and no such range is 0.05 eV wide. Within that stretch it comes nearest at 5.72 eV, where ε is 0.95 + 5.7i along a, −0.92 + 5.7i along b and −0.71 + 8.9i along c."]}, "run_times": {"this_property": ["r²SCAN single point with independent-particle optics (12 atoms, 240 k-points, 99 empty bands): 64 min on 4 vCPUs (AMD EPYC)."]}}